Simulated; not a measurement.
{"pair": "Mg–Fe", "atomic_numbers": [12, 26], "series": ["Short-range repulsion between Mg and another atom", "Short-range repulsion between Fe and another atom"], "about": "The energy of two neutral atoms as they're pushed together, over that of the separate atoms in the same method. It sets how an ion scatters and slows in plasma etching, sputtering and implantation. Each value is that of the lowest electronic state found with the nuclei at rest. A real collision can be too fast to stay in that state, and can eject electrons, and in a solid the neighbours change the last few eV.", "method": "All-electron calculations in PySCF, spin-unrestricted, with scalar relativity (spin-free X2C), Gaussian nuclei, density fitting and no spin–orbit coupling. The basis is Dyall's uncontracted all-electron triple-zeta one, to which we added even-tempered diffuse functions, and d and f functions in its gaps. It has no counterpoise correction. Of the functionals, r²SCAN is the main one, and only ωB97M-V has a term for dispersion.", "search": "At each distance r²SCAN searched the spins and the numbers of filled σ, π, δ and φ orbitals, in the like double-zeta basis, with real orbitals and the symmetry C2v. It moved one electron at a time, tried the neighbouring distances' configurations and orbitals, and tried opposite spins on the two atoms. The other methods ranked up to twelve of its configurations within 2 eV of its lowest, in that basis. Its own lowest few and each of theirs were then run in the triple-zeta basis, where each method gives its lowest. They all start from r²SCAN's orbitals, so they can miss a state that it puts higher or lacks, as where Hartree–Fock would part the two spins further, or slide into another of the same symmetry. No solution's stability was tested, so one may be a saddle point, and too high. For each free atom, up to eight within 2 eV were run in every method. A d-block atom was also run from every high-spin filling of its s and d orbitals, and of their hybrids. Under about 100 eV, Hartree–Fock then made a like search of its own for the pair, and gives the lower of its two results. MP2 and CCSD(T) weren't run on that search's states.", "correlated_methods": "CCSD(T) is unrestricted MP2 in the triple-zeta basis, plus the difference between CCSD(T) and MP2 in the double-zeta one, without its highest empty orbitals. For the pair it's the lowest over the configurations that are lowest in r²SCAN, ωB97M-V or MP2. A run with an amplitude over 0.6 has broken down, and isn't counted, for the pair or for an atom. CCSD(T) also needs the same Hartree–Fock determinant in both bases. So under 100 eV it isn't given where a jump in the difference between their MP2 correlation energies suggests otherwise, as at about 0.2% of points. MP2 and CCSD(T) correlate the outer 36 of the 38 electrons, and are given only at distances where a gap still lies between those and the rest. In MP2 tests of four heavy pairs that freeze shallow shells, that raised the repulsion by up to 4% at 20 to 110 eV, and by up to 16% at a few eV.", "formulas": "ZBL, Kr–C and Molière aren't calculations of this pair. They're the general screened Coulomb formulas that simulators of sputtering and implantation use, with the last two on Firsov's screening length, as in SDTrimSP's manual (Mutzke et al., report IPP 2019-02).", "numerical_checks": "A sample of 89 pairs was searched again, about twice as widely. Atoms with open d shells are the hardest to search, and there is one such atom in 39 of those pairs, and two in 14. Of the sample's 1845 distances, the second search was over 0.05 eV lower at 5 (at worst by 0.08 eV, for Mg–La at 2.2 Å, or 4% of its energy of 2.11 eV), and the first at 4 (at worst by 0.12 eV, for Br–Zr at 2 Å, or 7.1% of its energy of -1.67 eV). At 24 test geometries of 12 pairs, a much finer grid, exact integrals on the same density, and dropping fewer nearly dependent functions each moved r²SCAN's repulsion by at most 0.004 eV, and at most 0.7%.", "lab_check": "This sort of pair hasn't been checked against measurements, which we have only for pairs of noble gases. Pairs of noble gases missed our check against 26 curves of 14 pairs, which were fitted to the scattering of fast beams between 1954 and 1974, and mostly come from one review (Leonas, Sov. Phys. Usp. 15, 266 (1973)). At the middles of those curves, from 0.4 to 78 eV, r²SCAN's closest approach is off by a mean 5.4% (the mark was 5%, the signed mean is +3.7% and the worst 13%), CCSD(T)'s by 5.4% and the ZBL formula's by 9.7%. In its changes between pairs, of a mean 0.61 Å, r²SCAN is off by 21% (the mark was a third), with the right sign in 219 of the 222 over 0.1 Å.", "doubts": ["Some of these results are doubtful; see the notes after them."], "free_atoms_in_r²SCAN": {"Mg": {"spin": 0, "highest_filled_level_eV": -4.82}, "Fe": {"spin": 4, "highest_filled_level_eV": -4.53}}, "energies_eV": [{"distance_Å": 0.15, "r²SCAN": 10629.3, "LDA": 10616.0, "PBE0": 10627.8, "ωB97M-V": 10631.6, "Hartree–Fock": 10635.9, "MP2": 10629.5, "CCSD(T)": 10630.2, "ZBL": 10569.2, "Kr–C": 10754.0, "Molière": 10312.7}, {"distance_Å": 0.2, "r²SCAN": 6057.1, "LDA": 6045.6, "PBE0": 6055.5, "ωB97M-V": 6058.7, "Hartree–Fock": 6061.0, "MP2": 6055.8, "CCSD(T)": 6056.4, "ZBL": 6097.6, "Kr–C": 6266.4, "Molière": 6047.5}, {"distance_Å": 0.25, "r²SCAN": 3831.4, "LDA": 3820.6, "PBE0": 3829.6, "ωB97M-V": 3832.6, "Hartree–Fock": 3834.8, "MP2": 3830.1, "CCSD(T)": 3830.7, "ZBL": 3819.1, "Kr–C": 3980.9, "Molière": 3895.9}, {"distance_Å": 0.3, "r²SCAN": 2584.1, "LDA": 2574.5, "PBE0": 2583.0, "ωB97M-V": 2585.3, "Hartree–Fock": 2590.5, "MP2": 2584.0, "CCSD(T)": 2585.0, "ZBL": 2527.7, "Kr–C": 2674.4, "Molière": 2676.0}, {"distance_Å": 0.35, "r²SCAN": 1741.2, "LDA": 1733.3, "PBE0": 1740.0, "ωB97M-V": 1742.1, "Hartree–Fock": 1745.2, "MP2": 1740.3, "CCSD(T)": 1741.1, "ZBL": 1742.4, "Kr–C": 1868.8, "Molière": 1924.0}, {"distance_Å": 0.4, "r²SCAN": 1202.4, "LDA": 1195.7, "PBE0": 1201.6, "ωB97M-V": 1203.2, "Hartree–Fock": 1206.2, "MP2": 1201.4, "CCSD(T)": 1202.3, "ZBL": 1239.9, "Kr–C": 1344.9, "Molière": 1430.4}, {"distance_Å": 0.45, "r²SCAN": 855.5, "LDA": 849.4, "PBE0": 855.0, "ωB97M-V": 856.2, "Hartree–Fock": 859.9, "MP2": 854.7, "CCSD(T)": 855.7, "ZBL": 905.2, "Kr–C": 990.6, "Molière": 1090.2}, {"distance_Å": 0.5, "r²SCAN": 626.3, "LDA": 620.5, "PBE0": 626.0, "ωB97M-V": 627.1, "Hartree–Fock": 632.0, "MP2": 625.7, "CCSD(T)": 627.0, "ZBL": 675.0, "Kr–C": 743.8, "Molière": 846.6}, {"distance_Å": 0.6, "r²SCAN": 361.1, "LDA": 355.6, "PBE0": 361.1, "ωB97M-V": 362.0, "Hartree–Fock": 369.1, "MP2": 359.8, "CCSD(T)": 362.3, "ZBL": 394.8, "Kr–C": 439.1, "Molière": 531.5}, {"distance_Å": 0.7, "r²SCAN": 224.4, "LDA": 219.6, "PBE0": 224.7, "ωB97M-V": 225.4, "Hartree–Fock": 233.3, "MP2": 222.6, "CCSD(T)": 225.7, "ZBL": 243.1, "Kr–C": 272.1, "Molière": 346.0}, {"distance_Å": 0.8, "r²SCAN": 143.0, "LDA": 138.8, "PBE0": 143.5, "ωB97M-V": 144.0, "Hartree–Fock": 151.0, "MP2": 142.1, "CCSD(T)": 144.3, "ZBL": 155.6, "Kr–C": 175.1, "Molière": 230.9}, {"distance_Å": 0.9, "r²SCAN": 90.05, "LDA": 86.35, "PBE0": 90.39, "ωB97M-V": 90.82, "Hartree–Fock": 96.48, "MP2": 89.3, "CCSD(T)": 90.99, "ZBL": 102.5, "Kr–C": 116.1, "Molière": 156.8}, {"distance_Å": 1.0, "r²SCAN": 56.37, "LDA": 53.24, "PBE0": 56.74, "ωB97M-V": 57.09, "Hartree–Fock": 61.46, "MP2": 55.5, "CCSD(T)": 57.08, "ZBL": 69.19, "Kr–C": 78.79, "Molière": 107.8}, {"distance_Å": 1.1, "r²SCAN": 35.39, "LDA": 33.19, "PBE0": 36.02, "ωB97M-V": 36.46, "Hartree–Fock": 40.49, "MP2": 35.12, "CCSD(T)": 36.58, "ZBL": 47.62, "Kr–C": 54.48, "Molière": 74.97}, {"distance_Å": 1.2, "r²SCAN": 22.78, "LDA": 21.01, "PBE0": 23.54, "ωB97M-V": 23.92, "Hartree–Fock": 27.18, "MP2": 23.1, "CCSD(T)": 24.18, "ZBL": 33.34, "Kr–C": 38.23, "Molière": 52.56}, {"distance_Å": 1.3, "r²SCAN": 15.04, "LDA": 13.5, "PBE0": 15.83, "ωB97M-V": 16.16, "Hartree–Fock": 18.83, "MP2": 14.67, "CCSD(T)": 16.16, "ZBL": 23.7, "Kr–C": 27.15, "Molière": 37.11}, {"distance_Å": 1.4, "r²SCAN": 10.18, "LDA": 8.848, "PBE0": 10.97, "ωB97M-V": 11.26, "Hartree–Fock": 13.6, "MP2": 10.76, "CCSD(T)": 11.37, "ZBL": 17.07, "Kr–C": 19.47, "Molière": 26.36}, {"distance_Å": 1.5, "r²SCAN": 7.043, "LDA": 5.861, "PBE0": 7.581, "ωB97M-V": 8.001, "Hartree–Fock": 10.2, "MP2": 7.346, "CCSD(T)": 7.981, "ZBL": 12.46, "Kr–C": 14.07, "Molière": 18.82}, {"distance_Å": 1.6, "r²SCAN": 4.696, "LDA": 3.878, "PBE0": 5.241, "ωB97M-V": 5.668, "Hartree–Fock": 7.889, "MP2": 5.013, "CCSD(T)": 5.664, "ZBL": 9.194, "Kr–C": 10.23, "Molière": 13.49}, {"distance_Å": 1.8, "r²SCAN": 1.82, "LDA": 1.367, "PBE0": 2.376, "ωB97M-V": 2.843, "Hartree–Fock": 5.08, "MP2": 2.204, "CCSD(T)": 2.85, "ZBL": 5.17, "Kr–C": 5.496, "Molière": 7.017}, {"distance_Å": 2.0, "r²SCAN": 0.345, "LDA": -0.04, "PBE0": 0.895, "ωB97M-V": 1.402, "Hartree–Fock": 3.124, "MP2": 0.788, "CCSD(T)": 1.413, "ZBL": 3.018, "Kr–C": 2.999, "Molière": 3.695}, {"distance_Å": 2.2, "r²SCAN": -0.345, "LDA": -0.664, "PBE0": 0.187, "ωB97M-V": 0.719, "Hartree–Fock": 1.93, "MP2": 0.094, "CCSD(T)": 0.735, "ZBL": 1.818, "Kr–C": 1.656, "Molière": 1.965}, {"distance_Å": 2.4, "r²SCAN": -0.589, "LDA": -0.856, "PBE0": -0.084, "ωB97M-V": 0.381, "Hartree–Fock": 1.295, "MP2": -0.207, "CCSD(T)": 0.474, "ZBL": 1.124, "Kr–C": 0.923, "Molière": 1.054}], "closest_approach": {"about": "The turning point of a head-on collision with that energy in the centre-of-mass frame, by interpolating each method's energies.", "values": [{"energy_eV": 1, "distance_Å": {"r²SCAN": 1.893, "LDA": 1.841, "PBE0": 1.98, "ωB97M-V": 2.1, "MP2": 1.959, "CCSD(T)": 2.1, "ZBL": 2.45, "Kr–C": 2.372, "Molière": 2.417}, "formulas'_errors_in_%_of_r²SCAN's_distance": {"ZBL": 29.4, "Kr–C": 25.3, "Molière": 27.7}, "of_the_methods_but_Hartree–Fock": {"spread_in_%_of_r²SCAN's_distance": 13.7, "against_ZBL": "all stop the atoms closer together"}}, {"energy_eV": 3, "distance_Å": {"r²SCAN": 1.701, "LDA": 1.657, "PBE0": 1.744, "ωB97M-V": 1.784, "Hartree–Fock": 2.017, "MP2": 1.728, "CCSD(T)": 1.785, "ZBL": 2.002, "Kr–C": 2.0, "Molière": 2.066}, "formulas'_errors_in_%_of_r²SCAN's_distance": {"ZBL": 17.7, "Kr–C": 17.6, "Molière": 21.4}, "of_the_methods_but_Hartree–Fock": {"spread_in_%_of_r²SCAN's_distance": 7.5, "against_ZBL": "all stop the atoms closer together"}}, {"energy_eV": 10, "distance_Å": {"r²SCAN": 1.405, "LDA": 1.371, "PBE0": 1.425, "ωB97M-V": 1.434, "Hartree–Fock": 1.507, "MP2": 1.421, "CCSD(T)": 1.436, "ZBL": 1.572, "Kr–C": 1.607, "Molière": 1.691}, "formulas'_errors_in_%_of_r²SCAN's_distance": {"ZBL": 11.9, "Kr–C": 14.4, "Molière": 20.4}, "of_the_methods_but_Hartree–Fock": {"spread_in_%_of_r²SCAN's_distance": 4.7, "against_ZBL": "all stop the atoms closer together"}}, {"energy_eV": 30, "distance_Å": {"r²SCAN": 1.137, "LDA": 1.122, "PBE0": 1.142, "ωB97M-V": 1.145, "Hartree–Fock": 1.175, "MP2": 1.137, "CCSD(T)": 1.147, "ZBL": 1.23, "Kr–C": 1.27, "Molière": 1.362}, "formulas'_errors_in_%_of_r²SCAN's_distance": {"ZBL": 8.2, "Kr–C": 11.8, "Molière": 19.8}, "of_the_methods_but_Hartree–Fock": {"spread_in_%_of_r²SCAN's_distance": 2.2, "against_ZBL": "all stop the atoms closer together"}}, {"energy_eV": 100, "distance_Å": {"r²SCAN": 0.877, "LDA": 0.869, "PBE0": 0.878, "ωB97M-V": 0.879, "Hartree–Fock": 0.892, "MP2": 0.876, "CCSD(T)": 0.88, "ZBL": 0.906, "Kr–C": 0.938, "Molière": 1.021}, "formulas'_errors_in_%_of_r²SCAN's_distance": {"ZBL": 3.3, "Kr–C": 6.9, "Molière": 16.3}, "of_the_methods_but_Hartree–Fock": {"spread_in_%_of_r²SCAN's_distance": 1.2, "against_ZBL": "all stop the atoms closer together"}}, {"energy_eV": 300, "distance_Å": {"r²SCAN": 0.638, "LDA": 0.634, "PBE0": 0.638, "ωB97M-V": 0.638, "Hartree–Fock": 0.644, "MP2": 0.637, "CCSD(T)": 0.639, "ZBL": 0.656, "Kr–C": 0.679, "Molière": 0.735}, "formulas'_errors_in_%_of_r²SCAN's_distance": {"ZBL": 2.8, "Kr–C": 6.5, "Molière": 15.2}, "of_the_methods_but_Hartree–Fock": {"spread_in_%_of_r²SCAN's_distance": 0.7, "against_ZBL": "all stop the atoms closer together"}}, {"energy_eV": 1000, "distance_Å": {"r²SCAN": 0.4265, "LDA": 0.4256, "PBE0": 0.4264, "ωB97M-V": 0.4266, "Hartree–Fock": 0.4271, "MP2": 0.4264, "CCSD(T)": 0.4265, "ZBL": 0.4338, "Kr–C": 0.4484, "Molière": 0.4667}, "formulas'_errors_in_%_of_r²SCAN's_distance": {"ZBL": 1.7, "Kr–C": 5.1, "Molière": 9.4}, "of_the_methods_but_Hartree–Fock": {"spread_in_%_of_r²SCAN's_distance": 0.2, "against_ZBL": "all stop the atoms closer together"}}, {"energy_eV": 3000, "distance_Å": {"r²SCAN": 0.2807, "LDA": 0.2803, "PBE0": 0.2807, "ωB97M-V": 0.2808, "Hartree–Fock": 0.281, "MP2": 0.2807, "CCSD(T)": 0.2808, "ZBL": 0.2786, "Kr–C": 0.285, "Molière": 0.284}, "formulas'_errors_in_%_of_r²SCAN's_distance": {"ZBL": -0.8, "Kr–C": 1.5, "Molière": 1.2}, "of_the_methods_but_Hartree–Fock": {"spread_in_%_of_r²SCAN's_distance": 0.2, "against_ZBL": "all stop the atoms farther apart"}}]}, "momentum_transfer_cross_section": {"about": "The classical scattering integral of 1 − cos θ over the impact area, at that energy in the centre-of-mass frame, by our own quadrature. A calculated curve counts only where it's positive, so the pair's attraction is left out. The nuclear stopping is the energy that the moving atom loses to one at rest, integrated over the impact area, and so is that area times half its loss in a head-on collision. It's for the elements' mean masses, and leaves out electronic stopping.", "values": [{"energy_eV": 100, "area_Å²": {"r²SCAN": 2.86, "LDA": 2.79, "PBE0": 2.86, "ωB97M-V": 2.86, "MP2": 2.84, "CCSD(T)": 2.86, "ZBL": 3.13, "Kr–C": 3.36, "Molière": 3.95}, "formulas'_errors_in_%_of_r²SCAN's_area": {"ZBL": 9.8, "Kr–C": 17.8, "Molière": 38.4}, "nuclear_stopping": {"Mg on Fe": {"energy_in_the_laboratory_eV": 144, "eV_Å²": {"r²SCAN": 173.0, "ZBL": 190.0}}, "Fe on Mg": {"energy_in_the_laboratory_eV": 330, "eV_Å²": {"r²SCAN": 398.0, "ZBL": 437.0}}}}, {"energy_eV": 300, "area_Å²": {"r²SCAN": 1.63, "LDA": 1.61, "PBE0": 1.63, "ωB97M-V": 1.63, "MP2": 1.62, "CCSD(T)": 1.63, "ZBL": 1.71, "Kr–C": 1.83, "Molière": 2.17}, "formulas'_errors_in_%_of_r²SCAN's_area": {"ZBL": 4.7, "Kr–C": 12.4, "Molière": 33.1}, "nuclear_stopping": {"Mg on Fe": {"energy_in_the_laboratory_eV": 431, "eV_Å²": {"r²SCAN": 296.0, "ZBL": 310.0}}, "Fe on Mg": {"energy_in_the_laboratory_eV": 989, "eV_Å²": {"r²SCAN": 681.0, "ZBL": 713.0}}}}, {"energy_eV": 1000, "area_Å²": {"r²SCAN": 0.751, "LDA": 0.746, "PBE0": 0.751, "ωB97M-V": 0.751, "MP2": 0.75, "CCSD(T)": 0.751, "ZBL": 0.787, "Kr–C": 0.843, "Molière": 0.953}, "formulas'_errors_in_%_of_r²SCAN's_area": {"ZBL": 4.7, "Kr–C": 12.3, "Molière": 26.9}, "nuclear_stopping": {"Mg on Fe": {"energy_in_the_laboratory_eV": 1435, "eV_Å²": {"r²SCAN": 456.0, "ZBL": 477.0}}, "Fe on Mg": {"energy_in_the_laboratory_eV": 3298, "eV_Å²": {"r²SCAN": 1050.0, "ZBL": 1100.0}}}}, {"energy_eV": 3000, "area_Å²": {"r²SCAN": 0.345, "LDA": 0.344, "PBE0": 0.345, "ωB97M-V": 0.345, "MP2": 0.345, "CCSD(T)": 0.345, "ZBL": 0.346, "Kr–C": 0.367, "Molière": 0.381}, "formulas'_errors_in_%_of_r²SCAN's_area": {"ZBL": 0.2, "Kr–C": 6.2, "Molière": 10.4}, "nuclear_stopping": {"Mg on Fe": {"energy_in_the_laboratory_eV": 4306, "eV_Å²": {"r²SCAN": 628.0, "ZBL": 630.0}}, "Fe on Mg": {"energy_in_the_laboratory_eV": 9893, "eV_Å²": {"r²SCAN": 1440.0, "ZBL": 1450.0}}}}]}, "electronic_states": {"about": "In r²SCAN. The screening is the energy as a share of the bare nuclei's repulsion. The spin is the excess of electrons with one spin over those with the other, or 2S. Where S² is well over S(S + 1), the determinant mixes several spin states, and its spin needn't be the true ground state's. Other methods' spins are given where their lowest configuration's differs. A dipole is positive if the second atom's end is. The next configuration's energy is over the lowest's, and is given only where one that was run lies within 1 eV. It has to differ in its numbers of σ, π, δ or φ electrons, or of doubly filled orbitals.", "values": [{"distance_Å": 0.15, "screening": 0.355, "electrons": "18 σ, 16 π, 4 δ", "spin": 0, "S²": 0.0, "highest_filled_level_eV": -7.98, "dipole_D": -1.38, "starts_tried": 4}, {"distance_Å": 0.2, "screening": 0.27, "electrons": "18 σ, 16 π, 4 δ", "spin": 0, "S²": 0.0, "highest_filled_level_eV": -6.9, "dipole_D": -0.99, "starts_tried": 5}, {"distance_Å": 0.25, "screening": 0.213, "electrons": "18 σ, 16 π, 4 δ", "spin": 0, "S²": 0.0, "highest_filled_level_eV": -6.15, "dipole_D": -0.91, "starts_tried": 5}, {"distance_Å": 0.3, "screening": 0.173, "electrons": "18 σ, 16 π, 4 δ", "spin": 0, "S²": 0.0, "highest_filled_level_eV": -6.04, "dipole_D": 3.82, "starts_tried": 7}, {"distance_Å": 0.35, "screening": 0.136, "electrons": "18 σ, 16 π, 4 δ", "spin": 0, "S²": 0.0, "highest_filled_level_eV": -6.08, "dipole_D": 4.26, "starts_tried": 7}, {"distance_Å": 0.4, "screening": 0.107, "electrons": "18 σ, 16 π, 4 δ", "spin": 0, "S²": 0.0, "highest_filled_level_eV": -6.61, "dipole_D": 3.53, "starts_tried": 7}, {"distance_Å": 0.45, "screening": 0.0857, "electrons": "18 σ, 16 π, 4 δ", "spin": 0, "S²": 0.0, "highest_filled_level_eV": -7.03, "dipole_D": 2.68, "starts_tried": 6}, {"distance_Å": 0.5, "screening": 0.0697, "electrons": "18 σ, 16 π, 4 δ", "spin": 0, "S²": 0.0, "highest_filled_level_eV": -7.25, "dipole_D": 1.88, "starts_tried": 5}, {"distance_Å": 0.6, "screening": 0.0482, "electrons": "18 σ, 16 π, 4 δ", "spin": 0, "S²": 0.0, "highest_filled_level_eV": -6.94, "dipole_D": 0.73, "starts_tried": 5}, {"distance_Å": 0.7, "screening": 0.035, "electrons": "18 σ, 16 π, 4 δ", "spin": 0, "S²": 0.0, "highest_filled_level_eV": -6.04, "dipole_D": -0.28, "starts_tried": 6}, {"distance_Å": 0.8, "screening": 0.0255, "electrons": "18 σ, 16 π, 4 δ", "spin": 0, "S²": 0.0, "highest_filled_level_eV": -4.6, "dipole_D": -1.48, "spin_in_other_methods": {"Hartree–Fock": 2}, "starts_tried": 14}, {"distance_Å": 0.9, "screening": 0.018, "electrons": "18 σ, 16 π, 4 δ", "spin": 0, "S²": 0.0, "highest_filled_level_eV": -3.3, "dipole_D": -2.24, "spin_in_other_methods": {"Hartree–Fock": 2}, "next_configuration_eV": 0.76, "starts_tried": 14}, {"distance_Å": 1.0, "screening": 0.0125, "electrons": "19 σ, 16 π, 3 δ", "spin": 2, "S²": 2.01, "highest_filled_level_eV": -3.01, "dipole_D": 3.27, "spin_in_other_methods": {"LDA": 0, "PBE0": 0, "ωB97M-V": 0, "MP2": 0, "CCSD(T)": 0}, "next_configuration_eV": 0.02, "starts_tried": 19}, {"distance_Å": 1.1, "screening": 0.00866, "electrons": "19 σ, 16 π, 3 δ", "spin": 2, "S²": 2.02, "highest_filled_level_eV": -3.12, "dipole_D": 3.1, "spin_in_other_methods": {"LDA": 0, "MP2": 0}, "next_configuration_eV": 0.56, "starts_tried": 19}, {"distance_Å": 1.2, "screening": 0.00608, "electrons": "19 σ, 16 π, 3 δ", "spin": 2, "S²": 2.04, "highest_filled_level_eV": -3.47, "dipole_D": 1.82, "spin_in_other_methods": {"Hartree–Fock": 4, "MP2": 0}, "starts_tried": 17}, {"distance_Å": 1.3, "screening": 0.00435, "electrons": "19 σ, 16 π, 3 δ", "spin": 2, "S²": 2.04, "highest_filled_level_eV": -3.09, "dipole_D": 0.44, "spin_in_other_methods": {"Hartree–Fock": 4}, "next_configuration_eV": 0.61, "starts_tried": 20}, {"distance_Å": 1.4, "screening": 0.00317, "electrons": "19 σ, 16 π, 3 δ", "spin": 2, "S²": 2.06, "highest_filled_level_eV": -2.8, "dipole_D": -0.04, "spin_in_other_methods": {"Hartree–Fock": 4, "MP2": 4, "CCSD(T)": 4}, "next_configuration_eV": 0.28, "starts_tried": 19}, {"distance_Å": 1.5, "screening": 0.00235, "electrons": "20 σ, 16 π, 2 δ", "spin": 4, "S²": 6.07, "highest_filled_level_eV": -3.7, "dipole_D": 0.13, "spin_in_other_methods": {"LDA": 2}, "next_configuration_eV": 0.0, "starts_tried": 21}, {"distance_Å": 1.6, "screening": 0.00167, "electrons": "20 σ, 16 π, 2 δ", "spin": 4, "S²": 6.08, "highest_filled_level_eV": -3.73, "dipole_D": 0.21, "spin_in_other_methods": {"LDA": 2}, "next_configuration_eV": 0.27, "starts_tried": 22}, {"distance_Å": 1.8, "screening": 0.000729, "electrons": "20 σ, 16 π, 2 δ", "spin": 4, "S²": 6.12, "highest_filled_level_eV": -3.8, "dipole_D": 0.24, "next_configuration_eV": 0.51, "starts_tried": 16}, {"distance_Å": 2.0, "screening": 0.000153, "electrons": "20 σ, 16 π, 2 δ", "spin": 4, "S²": 6.16, "highest_filled_level_eV": -3.9, "dipole_D": 0.17, "spin_in_other_methods": {"Hartree–Fock": 6}, "next_configuration_eV": 0.34, "starts_tried": 22}, {"distance_Å": 2.2, "screening": -0.000169, "electrons": "20 σ, 16 π, 2 δ", "spin": 4, "S²": 6.2, "highest_filled_level_eV": -4.03, "dipole_D": 0.02, "spin_in_other_methods": {"Hartree–Fock": 6}, "next_configuration_eV": 0.21, "starts_tried": 22}, {"distance_Å": 2.4, "screening": -0.000314, "electrons": "20 σ, 16 π, 2 δ", "spin": 4, "S²": 6.22, "highest_filled_level_eV": -3.67, "dipole_D": -0.16, "spin_in_other_methods": {"Hartree–Fock": 6}, "next_configuration_eV": 0.11, "starts_tried": 21}]}, "convergence_with_the_basis": [{"distance_Å": 0.3, "r²SCAN_eV": {"double_zeta": 2618.5, "triple_zeta": 2584.1, "quadruple_zeta": 2582.1}, "triple_over_quadruple_in_%": 0.1}, {"distance_Å": 0.6, "r²SCAN_eV": {"double_zeta": 366.2, "triple_zeta": 361.1, "quadruple_zeta": 360.6}, "triple_over_quadruple_in_%": 0.1}, {"distance_Å": 1.1, "r²SCAN_eV": {"double_zeta": 35.66, "triple_zeta": 35.39, "quadruple_zeta": 35.37}, "triple_over_quadruple_in_%": 0.1}, {"distance_Å": 1.6, "r²SCAN_eV": {"double_zeta": 4.735, "triple_zeta": 4.696, "quadruple_zeta": 4.693}, "triple_over_quadruple_in_%": 0.1}], "against_VASP": {"about": "How close VASP's PAW files can come. These are other runs than those above: r²SCAN without spin and with Fermi smearing of 0.3 eV, for the pair and its atoms, so that both codes treat spin and occupations alike. The values are free energies. VASP had its PBE-made files, a cubic box of 11 Å and the stated cutoff. Its error is against PySCF with all electrons, and includes those of its frozen cores, its overlapping spheres, its cutoff and its box, and that of PySCF's basis. The box's reached 3.5% in tests with Cs, at 3 eV. VASP's error is given as a percentage only where the all-electron repulsion is over 3 eV. A null is a run that didn't converge or finish, as VASP's may not where its spheres overlap far.", "values": [{"distance_Å": 0.7, "all_electrons_eV": 221.6, "VASP_eV": {"Mg and Fe at 400 eV": 55.45, "Mg_pv and Fe_pv at 500 eV": 288.5, "Mg_sv_GW and Fe_sv_GW at 900 eV": 297.6}, "error_in_%": {"Mg and Fe at 400 eV": -75.0, "Mg_pv and Fe_pv at 500 eV": 30.2, "Mg_sv_GW and Fe_sv_GW at 900 eV": 34.3}}, {"distance_Å": 0.8, "all_electrons_eV": 140.2, "VASP_eV": {"Mg and Fe at 400 eV": 36.27, "Mg_pv and Fe_pv at 500 eV": 162.8, "Mg_sv_GW and Fe_sv_GW at 900 eV": 167.0}, "error_in_%": {"Mg and Fe at 400 eV": -74.1, "Mg_pv and Fe_pv at 500 eV": 16.1, "Mg_sv_GW and Fe_sv_GW at 900 eV": 19.2}}, {"distance_Å": 0.9, "all_electrons_eV": 86.98, "VASP_eV": {"Mg and Fe at 400 eV": 24.61, "Mg_pv and Fe_pv at 500 eV": 90.38, "Mg_sv_GW and Fe_sv_GW at 900 eV": 95.98}, "error_in_%": {"Mg and Fe at 400 eV": -71.7, "Mg_pv and Fe_pv at 500 eV": 3.9, "Mg_sv_GW and Fe_sv_GW at 900 eV": 10.3}}, {"distance_Å": 1.0, "all_electrons_eV": 53.1, "VASP_eV": {"Mg and Fe at 400 eV": 17.51, "Mg_pv and Fe_pv at 500 eV": 51.33, "Mg_sv_GW and Fe_sv_GW at 900 eV": 56.13}, "error_in_%": {"Mg and Fe at 400 eV": -67.0, "Mg_pv and Fe_pv at 500 eV": -3.3, "Mg_sv_GW and Fe_sv_GW at 900 eV": 5.7}}, {"distance_Å": 1.1, "all_electrons_eV": 32.54, "VASP_eV": {"Mg and Fe at 400 eV": 13.19, "Mg_pv and Fe_pv at 500 eV": 30.76, "Mg_sv_GW and Fe_sv_GW at 900 eV": 33.51}, "error_in_%": {"Mg and Fe at 400 eV": -59.5, "Mg_pv and Fe_pv at 500 eV": -5.5, "Mg_sv_GW and Fe_sv_GW at 900 eV": 3.0}}, {"distance_Å": 1.2, "all_electrons_eV": 20.36, "VASP_eV": {"Mg and Fe at 400 eV": 10.34, "Mg_pv and Fe_pv at 500 eV": 19.7, "Mg_sv_GW and Fe_sv_GW at 900 eV": 20.66}, "error_in_%": {"Mg and Fe at 400 eV": -49.2, "Mg_pv and Fe_pv at 500 eV": -3.2, "Mg_sv_GW and Fe_sv_GW at 900 eV": 1.5}}, {"distance_Å": 1.3, "all_electrons_eV": 13.02, "VASP_eV": {"Mg and Fe at 400 eV": 8.095, "Mg_pv and Fe_pv at 500 eV": 13.22, "Mg_sv_GW and Fe_sv_GW at 900 eV": 13.15}, "error_in_%": {"Mg and Fe at 400 eV": -37.8, "Mg_pv and Fe_pv at 500 eV": 1.6, "Mg_sv_GW and Fe_sv_GW at 900 eV": 1.0}}, {"distance_Å": 1.4, "all_electrons_eV": 8.402, "VASP_eV": {"Mg and Fe at 400 eV": 6.098, "Mg_pv and Fe_pv at 500 eV": 8.912, "Mg_sv_GW and Fe_sv_GW at 900 eV": 8.483}, "error_in_%": {"Mg and Fe at 400 eV": -27.4, "Mg_pv and Fe_pv at 500 eV": 6.1, "Mg_sv_GW and Fe_sv_GW at 900 eV": 1.0}}, {"distance_Å": 1.5, "all_electrons_eV": 5.347, "VASP_eV": {"Mg and Fe at 400 eV": 4.323, "Mg_pv and Fe_pv at 500 eV": 5.791, "Mg_sv_GW and Fe_sv_GW at 900 eV": 5.398}, "error_in_%": {"Mg and Fe at 400 eV": -19.2, "Mg_pv and Fe_pv at 500 eV": 8.3, "Mg_sv_GW and Fe_sv_GW at 900 eV": 0.9}}, {"distance_Å": 1.6, "all_electrons_eV": 3.253, "VASP_eV": {"Mg and Fe at 400 eV": 2.816, "Mg_pv and Fe_pv at 500 eV": 3.52, "Mg_sv_GW and Fe_sv_GW at 900 eV": 3.282}, "error_in_%": {"Mg and Fe at 400 eV": -13.4, "Mg_pv and Fe_pv at 500 eV": 8.2, "Mg_sv_GW and Fe_sv_GW at 900 eV": 0.9}}, {"distance_Å": 1.8, "all_electrons_eV": 0.77, "VASP_eV": {"Mg and Fe at 400 eV": 0.695, "Mg_pv and Fe_pv at 500 eV": 0.849, "Mg_sv_GW and Fe_sv_GW at 900 eV": 0.779}}, {"distance_Å": 2.0, "all_electrons_eV": -0.43, "VASP_eV": {"Mg and Fe at 400 eV": -0.441, "Mg_pv and Fe_pv at 500 eV": -0.398, "Mg_sv_GW and Fe_sv_GW at 900 eV": -0.425}}]}, "notes_on_the_results": {"doubts": ["At 1.2 Å a coupled-cluster amplitude is over 0.25, so one determinant describes the pair poorly, and MP2 and CCSD(T) are less sure there."]}, "run_times": ["a free atom's levels in PySCF, in r²SCAN and then Hartree–Fock, to choose its frozen core, 2 runs (1 atoms): 2 to 9 s each on 16 vCPUs (AMD EPYC).", "all-electron runs of a free atom in PySCF: a search of its configurations in r²SCAN, and then LDA, PBE0, ωB97M-V, Hartree–Fock, MP2 and CCSD(T), 2 runs (1 atoms): 51 to 97 s each on 16 vCPUs (AMD EPYC).", "all-electron runs of the pair at each distance in PySCF: a search of its configurations in r²SCAN, and then LDA, PBE0, ωB97M-V, Hartree–Fock, MP2 and CCSD(T) (2 atoms): 6,737 s on 16 vCPUs (Intel Xeon).", "a search of the pair's configurations, in all-electron Hartree–Fock in PySCF (2 atoms): 697 s on 16 vCPUs (AMD EPYC).", "all-electron runs of a free atom in PySCF, from each high-spin filling of its s and d orbitals: r²SCAN, LDA, PBE0, ωB97M-V, Hartree–Fock, MP2 and CCSD(T) (1 atoms): 153 s on 16 vCPUs (AMD EPYC).", "all-electron r²SCAN single points without spin in PySCF, of the pair and its atoms (2 atoms): 88 s on 16 vCPUs (AMD EPYC)."]}